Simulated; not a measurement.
{"formula": "BaPb3Te4", "space_group": "Cmmm", "property": "electric field gradients and quadrupole couplings", "method": {"name": "r²SCAN+rVV10", "program": "dft", "known_error": "In our tests on 74 crystals, 83 quadrupole couplings of various elements lay typically 10% from the measured ones, and within 25% four times in five, though small ones can be far off."}, "notes": ["The gradients are for atoms at rest. Vzz is the tensor's principal value of largest size. A coupling is the size of eQVzz/h, for the isotope's tabulated quadrupole moment Q (Stone, IAEA, INDC(NDS)-0833, 2021). A site's number counts its element's sites in the structure's order.", "Spin–orbit coupling is left out, which can move the gradients at and beside Pb and Te. In our tests it moved some heavy elements' by next to nothing, and Bi's in Bi₂Se₃ by over half.", "We haven't compared a gradient at Pb1 and Pb2 with measurement, so the known error doesn't cover it.", "The remaining notes are on the crystal's structure and ground state.", "The ground state's two gaps alone don't show whether spin–orbit coupling has inverted the bands.", "Without spin–orbit coupling, the gap in r²SCAN+rVV10 of a compound of Pb, Bi or Po can be far wider than the real one, as it is in PbTe and Bi₂Te₃.", "With spin–orbit coupling a gap in r²SCAN+rVV10 is usually too narrow, unless the bands are inverted, so it needn't be nearer the real one than the gap without."], "caution": "Some of these results are doubtful; see the notes after them.", "values": {"sites": {"Ba": {"Vzz_1e21_V_per_m2": -0.98, "asymmetry": 0.17, "Vzz_axis": "along a", "isotope": "137Ba", "quadrupole_coupling_size_MHz": 5.58, "highest_NQR_line_MHz": 2.8}, "Pb1": {"Vzz_1e21_V_per_m2": 1.7, "asymmetry": 0.2}, "Pb2": {"Vzz_1e21_V_per_m2": 2.2, "asymmetry": 0.8}, "Te1": {"Vzz_1e21_V_per_m2": 14.7, "asymmetry": 0.1}, "Te2": {"Vzz_1e21_V_per_m2": -15.2, "asymmetry": 0.02}}}, "structure": {"cell": {"a": 9.391, "b": 13.263, "c": 4.683}, "sites": [["Ba", "2a", 0, 0, 0], ["Pb", "2b", 0.5, 0, 0], ["Pb", "4f", 0.25, 0.25, 0.5], ["Te", "4h", 0.2627, 0, 0.5], ["Te", "4i", 0, 0.2566, 0]], "relaxed_in": "r²SCAN+rVV10", "starting_structure": "a calculated one, made by putting other elements into a structure from the Materials Project or the Crystallography Open Database and relaxing it with the learned potential PET-OMat"}, "ground_state": {"method": "r²SCAN+rVV10", "program": "dft", "energy_above_hull_meV_per_atom": 29, "magnetic_order": "none"}, "notes_on_the_results": {"notes": ["Where the asymmetry is near 1, Vzz's sign and axis say little."]}, "run_times": {"this_property": ["r²SCAN+rVV10 single point with electric field gradients (8 atoms, 120 k-points): 33 s on 4 vCPUs (Intel Xeon)."]}}